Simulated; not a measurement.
{"formula": "ScOCl", "space_group": "Pmmn", "property": "point defect", "of": {"defect": "Ni on Sc's site"}, "method": {"name": "DD-RSH-CAM supercell at one k-point, with the atoms held where r²SCAN+rVV10 left them after a search in PBEsol, and corrected for its size", "program": "VASP 6.6.1, with our DFT code for the band gap and the permittivities, and pydefect 0.10.1 for the correction", "known_error": "Only four levels of V to Ni in semiconductors were checked, which were 0.5 eV from measured ones on average and up to 1.2."}, "notes": ["Charges from +3 to −3 were calculated, in a supercell of 48 atoms whose images lie 10.5 Å apart. There, at one mean-value k-point, away from Γ, VASP relaxed 37 defect structures with PBEsol, and then, with r²SCAN+rVV10, the best at each charge that the defect held. A relaxation stops, often at its first step in the second functional, once it is predicted to gain under 4 meV more in the first or 8 meV in the second, and that gain is counted. One that runs out of steps may have up to 50 meV left. The size correction (after Kumagai and Oba) uses a static permittivity of 4.5 to 12.5 by axis.", "In our tests on nine oxides of Zn, Cd or main-group metals, DD-RSH-CAM's gap was always wider than the measured one, by 0.7 eV on average. So this gap may be too wide, and levels may lie nearer one edge or both than is given.", "The remaining notes are on the crystal's structure and ground state.", "The gap in r²SCAN+rVV10 is typically 20 to 30% too narrow, by our tests."], "caution": "Some of these results are doubtful; see the notes after them.", "structure": {"origin_choice": 2, "cell": {"a": 3.46, "b": 3.941, "c": 8.097}, "sites": [["Sc", "2a", 0.25, 0.25, 0.1162], ["O", "2b", 0.25, 0.75, 0.0384], ["Cl", "2b", 0.25, 0.75, 0.6606]], "relaxed_in": "r²SCAN+rVV10", "starting_structure": "a calculated one from the Materials Cloud three-dimensional crystals database, as copied in the data set Massive Atomic Diversity"}, "values": {"host_band_gap_eV": 7.84, "stable_charges": null, "transition_levels": [{"charges": "+3/0", "above_valence_band_eV": null, "below_conduction_band_eV": null}, {"charges": "0/-1", "above_valence_band_eV": 1.35, "below_conduction_band_eV": 6.49}]}, "ground_state": {"method": "r²SCAN+rVV10", "program": "our DFT code", "energy_above_hull_meV_per_atom": 18, "magnetic_order": "none"}, "notes_on_the_results": {"notes": ["VASP then ran DD-RSH-CAM on eight of the defect's structures and on the perfect cell, with the atoms held. Those are the states that were stable in r²SCAN or might become so, with any other spin that lay lowest in PBEsol but that neither of the two could hold, and the hybrid hasn't tested any other charge. The valence-band top is the perfect cell's highest level, moved by r²SCAN's step from its k-point to the true top, and the gap of 7.8 eV is DD-RSH-CAM's by our DFT code. DD-RSH-CAM's share of exact exchange falls from 100% at short range to 29% at long range, which is the inverse of the crystal's electronic permittivity, and is half way between at 0.4 Å.", "As the Fermi level rises through the gap, the defect's charge seems to go from +3 to 0, then −1. (+3/0) isn't settled: at a charge of +2, its electron might trap itself in so polar a crystal, and no distortion that would trap it was calculated. Whatever that state's energy, the charges +3 and +1 cross 0.47 eV above the valence-band top and 7.37 eV below the conduction-band bottom. The charge of 0 may not be stable at all, since the state at a charge of +2 may lie lower. (0/−1) lies 1.35 eV above the valence-band top and 6.49 eV below the conduction-band bottom.", "Counting from the valence-band top, the study from r²SCAN+rVV10's energies, in HSE06's gap of 6.0 eV, has (+1/0) at 1.32 eV; (0/−1) at 1.73 eV; (−1/−2) at 5.20 eV; (−2/−3) at 5.54 eV. That puts (+1/0) 4.68 eV, (0/−1) 4.27 eV, (−1/−2) 0.80 eV and (−2/−3) 0.45 eV below HSE06's conduction-band bottom.", "At a charge of −1, with two unpaired electrons and 93% of the atoms' spin on one Ni, it has 4 O at 2.07 to 2.22 Å and 2 Cl at 2.38 Å, where Sc had 4 O at 2.07 to 2.14 Å and 2 Cl at 2.50 Å. At a charge of 0, with one unpaired electron and 68% of the atoms' spin on one Ni, it has 4 O at 1.97 to 2.09 Å and 2 Cl at 2.23 to 2.26 Å, where Sc had 4 O at 2.07 to 2.14 Å and 2 Cl at 2.50 Å. At a charge of +3, it has 4 O at 1.86 to 1.96 Å and 2 Cl at 2.16 to 2.21 Å, where Sc had 4 O at 2.07 to 2.14 Å and 2 Cl at 2.50 Å, and lies 0.3 Å off the site, and one O atom has moved 1.2 Å off its site, and two O have formed a bond of 1.47 Å.", "At a charge of +3 the run of a structure that isn't among the stable ones in r²SCAN didn't finish soundly, and is left out.", "At a charge of +3, DD-RSH-CAM leaves a force of 1.8 eV/Å, net of any in the perfect cell, on an atom, so that state might gain up to some tenths of an eV by relaxing.", "Where Ni has a partly filled d or f shell, its levels are less sure, since its structures and spins come from semilocal functionals, and a hybrid too can misplace such a shell. At a charge of +3 a state with two unpaired electrons lay lowest in PBEsol, but had some of its charge in a band. So the one that was kept, with no unpaired electrons, may be an excited state, and that charge more stable than it seems.", "These further numbers aren't settled. By DD-RSH-CAM's own states, at +3, +1, 0, −1, −2 and −3, (+3/0) lies 0.27 eV above the valence-band top.", "No charge more positive than +3 was calculated, though it may reach one, so a level may be missing. Only the nearest neighbours are listed, so longer bonds may be left out.", "In r²SCAN another spin lay about as low at a charge of 0. The hybrid may not have been run with that spin, so such a charge may be more stable than it seems here.", "The remaining notes are on the crystal's structure and ground state.", "The crystal lies 18 meV per atom above another structure of this formula, one built by analogy with a form of YOCl, in space group R-3m."]}, "run_times": {"this_property": ["Our DFT code, r²SCAN DFPT permittivity and Born charges with their ground state (6 atoms, 80 k-points, further k-points of its own for the field's response): 16 s on 4 vCPUs (AMD EPYC).", "Our DFT code, RPA@r²SCAN dielectric matrix at one q-point with its ground state (6 atoms, 4 k-points, 991 empty bands, 150 eV screening cutoff): 10 s on 16 vCPUs (Intel Xeon).", "Our DFT code, DD-RSH-CAM single point (6 atoms, 64 k-points): 25 s on 16 vCPUs (Intel Xeon).", "Our DFT code, DD-RSH-CAM's screened stand-in single point with band energies (6 atoms, 64 k-points, bands at 3 k-points): 52 s on 16 vCPUs (AMD EPYC).", "Our DFT code, r²SCAN single point, 2 runs (6 atoms): 5 s (80 k-points) and 8 s (336 k-points) on 4 vCPUs (AMD EPYC).", "Our DFT code, r²SCAN single point with band energies, 2 runs (6 atoms, 80 k-points): 5 s (bands at 4 k-points) and 9 s (bands at 127 k-points) on 4 vCPUs (AMD EPYC).", "Our DFT code, HSE06 single point with band energies (6 atoms, 64 k-points, bands at 3 k-points): 24 s on 16 vCPUs (Intel Xeon).", "Our DFT code, r²SCAN single point with band energies (6 atoms, 216 k-points, bands at 4 k-points): 6 s on 4 vCPUs (Intel Xeon).", "Our DFT code, r²SCAN DFPT Γ-point phonons, permittivity and Born charges with their ground state (6 atoms, 80 k-points, further k-points of its own for the field's response): 29 s on 4 vCPUs (Intel Xeon).", "pydefect, finite-size charge corrections, 54 runs: 1 to 3 s each on 4 vCPUs, summing to 1.9 min.", "Its runs, timed or not, include those on the perfect crystal, and the semilocal search for the defect's structures."]}}